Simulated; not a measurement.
{"formula": "TiMnIr2", "space_group": "Fm-3m", "property": "magnetic ground state among collinear orders", "method": {"name": "r²SCAN", "program": "dft", "known_error": "On metals of V to Ni other than oxides and halides in our tests, it told rightly whether a magnet has a net moment or is an antiferromagnet in 82 of 96, made strong magnets' net moments 14% too large on average, and gave moments to 13 of 22 that have no magnetic order. Its competing phases and elements may have used any of our builds. Put on one zero, their energies agreed within 0.13 meV per atom in nine of ten, but about one magnetic run in fifty ended in another state."}, "notes": ["The moments are spins alone, and a site's is that within a sphere whose radius is about 0.4 of its atom's shortest bond.", "The values with spin–orbit coupling rest on a further run, with no atom moved and the spins started along c. All the others leave it out.", "The polarisation is averaged over about 0.1 eV.", "Moments that are too large can reverse the polarisation's sign, as they do in iron.", "In our tests r²SCAN made most magnetic metals' net moments too large, a few by over half. A weak moment can be several times too large, and even a large one may not be real."], "caution": "Some of these results are doubtful; see the notes after them.", "structure": {"cell": {"a": 6.142}, "sites": [["Ti", "4a", 0, 0, 0], ["Mn", "4b", 0.5, 0.5, 0.5], ["Ir", "8c", 0.25, 0.25, 0.25]], "relaxed_in": "r²SCAN", "starting_structure": "a calculated one from the Alexandria database"}, "values": {"magnetic_order": "ferromagnetic", "kind_of_order_is_decided_in_this_method": true, "net_moment_μB_per_formula_unit": 4.93, "magnetisation_T": 0.99, "site_moments_μB": {"Ti": 0.13, "Mn": 3.94, "Ir": 0.39}, "spin_polarisation_at_fermi_level_percent": 19, "with_spin_orbit": {"sizes_of_spin_moments_μB": {"Mn": 3.93, "Ir": 0.39}, "net_spin_moment_μB_per_formula_unit": 4.91}, "without_it_on_the_same_k_points": {"sizes_of_spin_moments_μB": {"Mn": 3.94, "Ir": 0.39}, "net_spin_moment_μB_per_formula_unit": 4.93}, "list_of_orders": [{"order": "parallel spins", "energy_meV_per_magnetic_atom": 0}, {"order": "spins opposed in 1/4 of the Mn–Mn pairs at 4.34 Å and half at 6.14 Å", "energy_meV_per_magnetic_atom": 47}, {"order": "spins opposed in half of the Mn–Mn pairs at 4.34 Å and all at 6.14 Å", "energy_meV_per_magnetic_atom": 64}, {"order": "spins opposed in 2/3 of the Mn–Mn pairs at 4.34 Å and 1/3 at 6.14 Å", "energy_meV_per_magnetic_atom": 71}]}, "ground_state": {"method": "r²SCAN", "program": "dft", "energy_above_hull_meV_per_atom": 0}, "notes_on_the_results": {"notes": ["By their coarse meshes of k-points, the list's energies can be several meV off.", "Learned potentials relaxed some other structures of this formula and put them higher, and DFT didn't calculate them, so one may still be lower.", "This is the lowest state found from six collinear starts. The list's distances and energies, per Mn, are from rougher runs with fewer k-points, on the structure relaxed from parallel spins. With the two compared states relaxed and with the full k-points, the best other state of short period (spins opposed in half of the pairs at 4.34 Å and all at 6.14 Å) lies 63 meV per Mn higher. An order that turns over less often, as with two layers up and two down, or unevenly, as with one spin in four, lies closer to parallel spins, at +47 meV per Mn in the rougher runs, but isn't counted as the best other state. The list leaves out further states, from +74 up."]}}